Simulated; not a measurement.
{"material": "amorphous SiO₂/largely crystalline HfO₂ with an oxide layer of 50% Tb and 50% Zr", "family": "dipole layers between amorphous silica and largely crystalline hafnia", "design": {"dopant": "Zr", "codopant": "Tb", "share": 50}, "added_cations_1e14_per_cm2": {"Tb": 3.63, "Zr": 3.63}, "method": "Learned potentials made this structure. NEP89 quenched the two films, and PET-MAD relaxed them, and then, with every mass set to 25 u, melted the middle of the stack at 5000 K, held it at 3200 K for 4.5 ps, cooled it to 1400 K in 9 ps and then to 100 K, and relaxed it. r²SCAN in our DFT code at 500 eV (PAW, Γ point, dipole correction) then relaxed it for up to 12 steps, towards 0.12 eV/Å. Atoms tagged 0 stayed where the potentials put them, and those tagged 2 moved as one body. The undoped stacks' and crystalline oxides' values were calculated beforehand in our DFT code, with the same PAW files. A threshold shift is the vacuum step of a blank, which is the same stack with a layer of HfO₂, less this stack's. The learned potential is poor for open 4f shells, so it melted Y in place of Tb, and only the DFT relaxation tells the two apart. There Tb is trivalent, with its 4f electrons held in the core, so their levels are left out of the gap.", "check_against_measurements": "This method missed its check: for six elements, differences between mean shifts were 0.32 V off, where 0.25 was allowed and predicting no change gives 0.44. That supports a large change's direction, and not its size. The other quantities are unchecked. No measured shift was compared for Tb. No measured shift was compared for Zr.", "limits": "There is no silicon channel, gate metal or fixed charge, and the layer was put at the interface by hand. The potentials have no explicit long-range electrostatics. PET-MAD's energies favour large dipoles more than r²SCAN's do, so it probably exaggerates differences between layers. The slab's free faces can set its gap. The melt's height is fixed by an assumed volume for each oxide, which the added thickness mostly repeats.", "note": "This is one small glass. Its step scatters from glass to glass by 0.6 to 1.2 V, depending on the layer, so only the mean of many is a prediction. A state's shares are as our DFT code divides it among the atoms, and another division would give other shares.", "caution": "Some of these results are doubtful; see the notes after them.", "zero_of_the_shifts": "The blank only adds HfO₂ to HfO₂, which should shift nothing, yet its vacuum step lies 0.26 ± 0.05 V from that of the stack with no layer, for an unknown cause. So the zero of these shifts is unsure by about that much, and those from the blank were mostly more negative than the measured ones.", "threshold_shift_of_all_cells_V": {"mean": -0.348, "standard_error": 0.06, "cells": 125, "mean_from_the_stack_with_no_layer": -0.085}, "r2SCAN": {"vacuum_step_hafnia_less_silica_eV": -1.416, "slab_gap_eV": 4.424, "highest_filled_state_shares": {"O": 0.95, "Si": 0.01, "Hf": 0.01, "Tb": 0.01, "Zr": 0.01}, "lowest_empty_state_shares": {"O": 0.4, "Si": 0.0, "Hf": 0.6, "Tb": 0.0, "Zr": 0.0}, "threshold_shift_V": 0.314, "largest_force_left_eV_per_angstrom": 0.288, "dopants": {"Tb": {"effective_coordination_number": 6.47, "oxygen_bond_angstrom": 2.34, "share_of_its_oxygens_on_Si": 0.39, "share_of_its_oxygens_on_Hf": 0.52}, "Zr": {"effective_coordination_number": 4.8, "oxygen_bond_angstrom": 2.066, "share_of_its_oxygens_on_Si": 0.44, "share_of_its_oxygens_on_Hf": 0.33}}, "Si_O_Si_bridges": 41, "oxygens_on_one_Si": 14, "O_O_bonds": 0}, "structure_from_the_learned_potentials": {"cell_angstrom": [10.5, 10.5, 29.0], "elements": "O Si O Si O O Si Si O Si O Si O O O O Si O O O O Si Si O O O Si O O O O O Si O O O O Si O O O O Si O O Si Si Si O O O Si O O Si O O O O O O Si Si O O O O O Si Si Si Si O O O O O Hf O Hf O Hf O O O O Hf O O O Hf O O O Hf Hf O O O O O Hf O O O Hf O O O O O Hf Hf Hf Hf Hf Hf O O Hf O O O O Hf Hf O Hf O O Hf O Hf O O O O Hf Hf Hf O O O O Tb O O O O Zr O O O O O Zr Tb O Zr Tb O O Tb O O Zr", "tags": "1100011110000011101010000110011010101000100101000000110010011111111111001212111211112212122112111112212212221221121221222122121222221111221212111111111111111111111111", "positions_angstrom": [[10.437, 0.597, 12.483], [5.814, 5.222, 15.138], [5.775, 4.204, 5.421], [0.482, 7.724, 6.064], [7.397, 4.171, 7.431], [2.863, 3.77, 9.852], [1.47, 0.562, 11.9], [3.834, 7.404, 16.053], [7.296, 5.252, 14.518], [7.151, 4.893, 5.984], [1.87, 5.605, 8.299], [2.647, 4.184, 8.31], [4.549, 8.046, 6.322], [10.038, 4.964, 7.295], [7.131, 2.479, 9.516], [4.639, 4.627, 14.108], [6.635, 6.562, 9.578], [0.224, 9.252, 5.52], [7.893, 7.536, 9.241], [6.677, 8.81, 7.435], [2.439, 0.02, 13.095], [1.114, 0.074, 5.972], [10.056, 5.0, 5.664], [2.691, 8.866, 8.225], [0.391, 0.531, 7.34], [9.479, 5.615, 12.182], [2.777, 3.414, 11.432], [0.072, 7.45, 7.639], [1.223, 1.496, 5.191], [10.178, 5.821, 9.83], [1.848, 2.107, 11.568], [8.544, 4.627, 5.16], [2.632, 8.928, 9.91], [0.797, 4.043, 5.184], [4.256, 3.107, 12.052], [3.434, 2.932, 5.475], [6.658, 9.654, 10.018], [5.918, 7.465, 6.953], [4.088, 4.281, 7.574], [10.306, 6.548, 5.182], [0.561, 8.382, 17.279], [8.363, 1.619, 7.525], [0.286, 5.98, 8.32], [9.228, 3.497, 10.732], [2.669, 10.062, 6.025], [4.747, 3.017, 13.623], [9.507, 0.617, 8.148], [7.537, 9.067, 8.78], [5.611, 6.534, 8.245], [2.092, 7.518, 6.012], [8.942, 9.605, 8.252], [4.738, 3.371, 6.378], [8.031, 1.25, 11.6], [9.664, 1.269, 9.61], [7.131, 2.637, 7.915], [1.788, 3.089, 7.437], [7.452, 5.285, 10.184], [5.706, 2.26, 7.148], [6.842, 6.506, 6.016], [5.283, 6.751, 15.54], [4.122, 9.194, 10.555], [8.483, 2.117, 10.353], [5.628, 8.825, 11.066], [5.778, 7.217, 10.771], [2.101, 4.699, 12.249], [1.973, 7.534, 10.434], [1.009, 7.696, 13.147], [1.709, 10.149, 10.543], [8.942, 1.091, 12.929], [8.964, 5.077, 10.747], [1.808, 2.898, 5.8], [3.081, 8.616, 6.66], [8.207, 10.484, 13.827], [1.995, 9.02, 23.836], [8.949, 2.799, 19.943], [5.495, 9.018, 23.832], [5.395, 8.026, 19.878], [0.238, 6.836, 19.704], [7.073, 8.213, 18.004], [3.746, 2.621, 23.398], [3.75, 5.183, 18.316], [3.705, 1.38, 19.763], [2.226, 3.37, 16.722], [2.143, 2.677, 19.684], [3.748, 4.09, 22.008], [7.247, 4.089, 22.016], [5.667, 4.312, 18.394], [2.004, 6.577, 23.781], [2.574, 6.429, 15.799], [0.245, 4.093, 22.02], [7.244, 2.616, 23.403], [6.011, 9.021, 12.626], [5.527, 0.182, 20.152], [8.994, 6.576, 23.788], [3.761, 6.753, 19.657], [0.13, 1.542, 19.763], [1.882, 0.359, 16.09], [8.768, 2.489, 13.716], [5.922, 10.266, 15.557], [1.999, 3.769, 23.828], [7.249, 1.364, 21.817], [5.541, 9.422, 18.399], [3.753, 6.618, 21.822], [0.238, 1.367, 21.822], [0.224, 5.476, 18.198], [5.498, 5.208, 22.304], [0.243, 9.339, 22.023], [7.248, 6.617, 21.826], [9.029, 5.516, 20.174], [3.744, 9.338, 22.016], [8.993, 3.768, 23.836], [8.957, 4.17, 18.406], [1.878, 4.233, 18.432], [3.746, 7.87, 23.409], [1.911, 9.566, 18.199], [0.245, 7.872, 23.416], [8.995, 5.208, 22.312], [2.027, 7.983, 19.53], [5.496, 1.324, 23.768], [7.245, 7.869, 23.412], [3.744, 1.364, 21.817], [8.946, 0.3, 20.142], [7.247, 9.336, 22.018], [5.497, 6.574, 23.782], [7.026, 9.106, 14.435], [0.244, 2.62, 23.406], [5.207, 2.684, 19.504], [5.496, 10.452, 22.299], [0.247, 6.619, 21.831], [8.993, 9.02, 23.84], [1.994, 10.456, 22.305], [5.493, 3.766, 23.829], [7.332, 6.971, 19.64], [9.153, 8.002, 19.484], [7.262, 2.912, 18.116], [2.003, 5.512, 20.2], [1.993, 1.328, 23.773], [8.994, 10.456, 22.306], [7.272, 1.52, 19.663], [1.998, 5.209, 22.306], [1.968, 0.146, 20.156], [8.991, 1.326, 23.779], [0.145, 2.897, 18.158], [5.545, 5.509, 20.135], [0.382, 7.595, 15.22], [8.64, 8.363, 15.473], [3.758, 0.097, 18.162], [3.997, 7.923, 17.649], [3.561, 8.77, 15.235], [0.997, 6.433, 11.794], [0.333, 0.292, 18.222], [6.101, 2.356, 14.073], [7.04, 0.326, 18.038], [9.198, 0.863, 16.27], [0.547, 2.953, 14.688], [0.425, 1.886, 16.311], [8.952, 9.415, 17.55], [5.675, 4.191, 16.389], [3.361, 0.218, 14.796], [2.217, 4.384, 14.816], [7.343, 5.508, 18.247], [3.519, 2.29, 14.431], [7.267, 1.835, 15.902], [8.909, 3.703, 16.316], [0.206, 5.54, 14.761], [9.182, 4.316, 14.447]]}, "structure_after_r2SCAN": {"cell_angstrom": [10.5, 10.5, 29.0], "elements": "O Si O Si O O Si Si O Si O Si O O O O Si O O O O Si Si O O O Si O O O O O Si O O O O Si O O O O Si O O Si Si Si O O O Si O O Si O O O O O O Si Si O O O O O Si Si Si Si O O O O O Hf O Hf O Hf O O O O Hf O O O Hf O O O Hf Hf O O O O O Hf O O O Hf O O O O O Hf Hf Hf Hf Hf Hf O O Hf O O O O Hf Hf O Hf O O Hf O Hf O O O O Hf Hf Hf O O O O Tb O O O O Zr O O O O O Zr Tb O Zr Tb O O Tb O O Zr", "tags": "1100011110000011101010000110011010101000100101000000110010011111111111001212111211112212122112111112212212221221121221222122121222221111221212111111111111111111111111", "positions_angstrom": [[10.422, 0.63, 12.597], [5.875, 5.36, 14.713], [5.775, 4.204, 5.421], [0.482, 7.724, 6.064], [7.397, 4.171, 7.431], [2.866, 3.687, 9.785], [1.412, 0.565, 11.839], [3.8, 7.49, 15.718], [7.304, 5.453, 14.008], [7.151, 4.893, 5.984], [1.87, 5.605, 8.299], [2.647, 4.184, 8.31], [4.549, 8.046, 6.322], [10.038, 4.964, 7.295], [7.139, 2.473, 9.514], [4.684, 4.629, 13.798], [6.592, 6.579, 9.581], [0.224, 9.252, 5.52], [7.87, 7.541, 9.272], [6.677, 8.81, 7.435], [2.541, 0.064, 12.894], [1.114, 0.074, 5.972], [10.056, 5.0, 5.664], [2.691, 8.866, 8.225], [0.391, 0.531, 7.34], [9.315, 5.744, 12.063], [2.699, 3.391, 11.341], [0.072, 7.45, 7.639], [1.223, 1.496, 5.191], [10.141, 5.837, 9.801], [1.712, 2.126, 11.491], [8.544, 4.627, 5.16], [2.581, 8.918, 9.906], [0.797, 4.043, 5.184], [4.199, 3.032, 11.879], [3.434, 2.932, 5.475], [6.629, 9.667, 9.991], [5.918, 7.465, 6.953], [4.088, 4.281, 7.574], [10.306, 6.548, 5.182], [0.664, 8.611, 17.2], [8.363, 1.619, 7.525], [0.286, 5.98, 8.32], [9.216, 3.532, 10.715], [2.669, 10.062, 6.025], [4.72, 2.974, 13.427], [9.507, 0.617, 8.148], [7.537, 9.067, 8.78], [5.611, 6.534, 8.245], [2.092, 7.518, 6.012], [8.942, 9.605, 8.252], [4.738, 3.371, 6.378], [8.061, 1.262, 11.596], [9.674, 1.277, 9.608], [7.131, 2.637, 7.915], [1.788, 3.089, 7.437], [7.377, 5.262, 10.12], [5.706, 2.26, 7.148], [6.842, 6.506, 6.016], [5.246, 6.858, 15.148], [4.074, 9.21, 10.56], [8.498, 2.13, 10.343], [5.592, 8.858, 11.034], [5.748, 7.243, 10.779], [2.081, 4.729, 12.082], [1.945, 7.514, 10.424], [0.718, 8.15, 12.832], [1.609, 10.138, 10.485], [8.92, 1.201, 12.964], [8.896, 5.101, 10.644], [1.808, 2.898, 5.8], [3.081, 8.616, 6.66], [8.02, 10.765, 13.937], [2.186, 9.416, 23.338], [9.156, 3.191, 19.541], [5.686, 9.414, 23.334], [5.552, 8.406, 19.296], [0.432, 7.29, 19.137], [7.294, 8.633, 17.514], [3.937, 3.016, 22.9], [3.969, 5.513, 17.877], [3.905, 1.778, 19.277], [2.451, 3.503, 16.367], [2.314, 3.07, 19.205], [3.939, 4.486, 21.509], [7.439, 4.484, 21.518], [5.862, 4.685, 17.985], [2.195, 6.973, 23.283], [2.592, 6.401, 15.74], [0.436, 4.489, 21.522], [7.436, 3.012, 22.905], [6.024, 9.089, 12.589], [5.728, 0.564, 19.635], [9.186, 6.972, 23.29], [3.947, 7.121, 19.2], [0.324, 2.004, 19.293], [2.051, 0.365, 15.771], [8.753, 2.695, 13.601], [5.618, 9.931, 15.474], [2.19, 4.164, 23.33], [7.441, 1.759, 21.319], [5.708, 9.808, 17.75], [3.945, 7.014, 21.324], [0.429, 1.763, 21.324], [0.399, 5.865, 17.669], [5.689, 5.603, 21.806], [0.434, 9.734, 21.524], [7.44, 7.012, 21.328], [9.237, 5.921, 19.674], [3.935, 9.734, 21.518], [9.185, 4.163, 23.338], [9.149, 4.609, 18.006], [2.063, 4.631, 17.925], [3.938, 8.265, 22.911], [2.142, 9.903, 17.86], [0.436, 8.267, 22.918], [9.187, 5.604, 21.814], [2.266, 8.372, 19.226], [5.688, 1.72, 23.27], [7.437, 8.264, 22.914], [3.936, 1.759, 21.318], [9.114, 0.669, 19.551], [7.439, 9.731, 21.52], [5.688, 6.97, 23.284], [7.09, 9.116, 14.36], [0.435, 3.016, 22.908], [5.415, 3.072, 19.089], [5.688, 10.848, 21.801], [0.439, 7.015, 21.332], [9.185, 9.415, 23.342], [2.185, 10.851, 21.807], [5.684, 4.162, 23.331], [7.477, 7.39, 19.172], [9.272, 8.412, 19.161], [7.49, 3.325, 17.751], [2.146, 5.882, 19.68], [2.185, 1.724, 23.275], [9.185, 10.852, 21.808], [7.443, 1.887, 19.193], [2.19, 5.605, 21.808], [2.211, 0.524, 19.695], [9.183, 1.721, 23.281], [0.293, 3.304, 17.67], [5.734, 5.902, 19.689], [0.598, 7.877, 14.989], [8.855, 8.543, 15.185], [3.931, 0.488, 17.68], [4.022, 8.228, 17.202], [3.191, 8.64, 14.757], [0.845, 6.569, 11.849], [0.616, 0.704, 17.805], [6.029, 2.238, 13.89], [7.156, 0.779, 17.447], [9.465, 1.294, 15.969], [0.576, 3.273, 14.429], [0.791, 2.067, 15.976], [9.174, 9.864, 17.303], [5.889, 4.354, 15.99], [3.58, 0.176, 14.528], [2.344, 4.562, 14.438], [7.489, 5.922, 17.796], [3.475, 2.298, 14.239], [7.517, 2.345, 15.597], [8.948, 4.319, 15.925], [0.48, 5.882, 14.031], [9.337, 4.602, 14.055]]}, "notes_on_the_results": {"known_limit": "Where our DFT code holds a lanthanide's 4f shell in the core, it uses pslibrary's PAW files with an added f projector. That projector was set by agreement with VASP, so a repeat in VASP isn't wholly independent. "}, "run_times": ["melt and quench of 2 cells with the learned potential PET-MAD, 64 runs (166 atoms): 2,493 to 5,575 s each on 4 vCPUs (AMD EPYC, Intel Xeon).", "r²SCAN relaxation in our DFT code, 127 runs (166 atoms): 112 to 939 s each on 16 vCPUs (AMD EPYC, Intel Xeon).", "HSE06 single point in our DFT code, 4 runs (166 atoms): 434 to 899 s each on 16 vCPUs (AMD EPYC, Intel Xeon)."]}